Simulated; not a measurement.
{"formula": "Mg2RuIn", "space_group": "Immm", "property": "electric field gradients and quadrupole couplings", "method": {"name": "r²SCAN", "program": "our DFT code", "known_error": "In our tests on 74 crystals, 83 quadrupole couplings of various elements lay typically 10% from the measured ones, and within 25% four times in five, though small ones can be far off."}, "notes": ["The gradients are for atoms at rest. Vzz is the tensor's principal value of largest size. A coupling is the size of eQVzz/h, for the isotope's tabulated quadrupole moment Q (Stone, IAEA, INDC(NDS)-0833, 2021).", "Spin–orbit coupling is left out, which can move the gradients at and beside In. In our tests it moved some heavy elements' by next to nothing, and Bi's in Bi₂Se₃ by over half."], "caution": "Some of these results are doubtful; see the notes after them.", "values": {"sites": {"Mg": {"Vzz_1e21_V_per_m2": 1.03, "asymmetry": 0.43, "isotope": "25Mg", "quadrupole_coupling_size_MHz": 4.96, "highest_NQR_line_MHz": 1.44}, "Ru": {"Vzz_1e21_V_per_m2": -3.41, "asymmetry": 0.55, "isotope": "101Ru", "quadrupole_coupling_size_MHz": 37.9, "highest_NQR_line_MHz": 10.8}, "In": {"Vzz_1e21_V_per_m2": -17.7, "asymmetry": 0.77, "Vzz_axis": "along b", "isotope": "115In", "quadrupole_coupling_size_MHz": 330, "highest_NQR_line_MHz": 52.3}}}, "structure": {"cell": {"a": 3.347, "b": 4.524, "c": 9.404}, "sites": [["Mg", "4i", 0, 0, 0.2254], ["Ru", "2b", 0, 0.5, 0.5], ["In", "2d", 0.5, 0, 0.5]], "relaxed_in": "r²SCAN", "starting_structure": "a calculated one from the Alexandria database"}, "ground_state": {"method": "r²SCAN", "program": "our DFT code", "energy_above_hull_meV_per_atom": 48, "magnetic_order": "none"}, "repeats": [{"of": "a calculation of field gradients", "report": ["Electric field gradients at In, by VASP in r²SCAN, for the crystal at rest. Vzz is the tensor's principal value of largest size, in 10²¹ V/m², and η its asymmetry. C_Q is the size of eQVzz/h, for ¹¹⁵In, which has spin 9/2 and Q = +772 mb. Every atom is held where it was in our DFT code's calculation of the field gradients.", "In: Vzz = −15.9 along b and η = 0.72, so ¹¹⁵In has C_Q = 297 MHz and its highest NQR line at 47.4 MHz.", "Vzz at other sites: Mg +1.12, Ru −3.29.", "Spin–orbit coupling is left out, which can move the gradients at and beside In.", "In our tests in r²SCAN, gradients of over 10²¹ V/m² differed between the two codes by 2.5% in the median, and by 14% or more at one site in ten.", "The number of sites follows from the structure, which the repeat holds, so it isn't checked."]}], "notes_on_the_results": {"notes": ["By Löwdin's projections, In's p orbital along the axis of Vzz holds 1.03 electrons, and the two across it 0.89 each on average. These counts move charge from anions to cations, so they compare only between sites with like neighbours, and to about 0.03 electron. In our tests an imbalance of under 0.2 electron followed the gradient poorly.", "At Mg and Ru, a coarser mesh of k-points may change the gradient by up to a quarter, or by 0.04 × 10²¹ V/m² where it is small."]}, "run_times": {"this_property": ["Our DFT code, r²SCAN single point with electric field gradients, 2 runs (4 atoms): 11 s (15,360 k-points) and 18 s (6,000 k-points) on 16 vCPUs.", "Our DFT code, r²SCAN single point (4 atoms, 3,000 k-points): 71 s on 4 vCPUs (Intel Xeon).", "Together these used 12 vCPU-minutes."]}}